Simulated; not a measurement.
{"material": "amorphous In₆₉Zn₁₈Hf₁₃ oxide", "family": "amorphous oxide semiconductors", "design": {"base": "In", "second": "Zn", "second_percent": 18, "third": "Hf", "third_percent": 13, "fourth": null, "fourth_percent": 0}, "nominal_atomic_percent": {"Hf": 5.25, "In": 27.88, "O": 59.6, "Zn": 7.27}, "method": "One cell of this glass, which learned potentials quenched from the melt and DFT then relaxed. One cell's values scatter about the glass's. Springs kept the hot anions from pairing. So fast a quench leaves more disorder than a real glass has, and the composition may really crystallise or unmix. VASP then calculated the cells in r²SCAN+rVV10 at one k-point, without spin. A cell counts as relaxed if no force is over 0.15 eV/Å. A learned potential proposes how the ions follow a strain or a field, and directions in which it slides are pinned. That can leave one cell's modulus a fifth too high. The moduli are Voigt's averages, an upper bound. Neighbours are counted within 1.32 times the cation's usual distance to its three nearest anions, and their means are over the cations. The mean bond length averages each kind of bond's median. The formation energy is from the elements' crystals and molecules, whose runs had their own cutoff and k-meshes, with no correction. The electrons' responses are plain r²SCAN's. ε∞ is from our DFT code, by perturbation theory on a 3×3×3 mesh, with the cells as VASP had relaxed them. The ions' part of κ is VASP's, with Born charges from a finite field at one k-point. The spectrum is VASP's, of independent electrons on a 3×3×3 mesh, with the empty bands raised by HSE06's shift. Tauc's line is fitted where α is 30,000 to 200,000 per cm, and no gap is given where it ends well below the cells' lowest transitions. The index is at 633 nm, from our DFT code's ε∞, with that spectrum's dispersion.", "check_against_measurements": {"summary": "Against measurements on dense films and bulk glasses of oxides and oxynitrides, this method's mean error, and its root-mean-square error in a change, were: density 1% low and 5% (45 cases); Young's modulus 18% low and 21% (29 cases); index 1% high and 3% (34 cases); dielectric constant κ 3% low and 37% (76 cases); Tauc gap 13% low and 23% (31 cases, and 1 with no value). Over amorphous materials of all sorts, they were 1% high and 2% for 50 bond lengths, and 1% high and 13% for 53 coordination numbers. No formation energy or thermal conductivity was compared. Those cases had ε∞ from VASP's finite field at one k-point, so the index and κ with our DFT code's ε∞ haven't been compared with measurements.", "properties": {"density": {"bar": "met", "least_change_taken_as_resolved": "12%"}, "Young's modulus": {"bar": "missed, with an error in a change of 21% (23% among films), against a bar of 11% and 64% for predicting no change", "least_change_taken_as_resolved": "26%"}, "refractive index": {"bar": "missed, with an error in a change of 4.1% among films, against a bar of 3.5% and 19% for predicting no change", "least_change_taken_as_resolved": "7%"}, "dielectric constant κ": {"bar": "missed, with an error in a change of 37% (45% among films), against a bar of 15% and 90% for predicting no change", "least_change_taken_as_resolved": "57%"}, "mean bond length": {"bar": "missed, with an error in a change of 2.7% among films, against a bar of 2% and 22% for predicting no change", "least_change_taken_as_resolved": "4%"}, "mean coordination number": {"bar": "missed, with an error in a change of 13% (15% among films), against a bar of 10% and 69% for predicting no change", "least_change_taken_as_resolved": "17%"}}}, "atoms_in_the_cell": {"Hf": 5, "In": 28, "O": 59, "Zn": 7}, "density_g_per_cm3": 6.988, "youngs_modulus_gpa": 93.149, "mean_coordination": 5.3, "mean_bond_length_angstrom": 2.116, "formation_energy_ev_per_atom": -2.012, "static_dielectric_constant": 16.653, "refractive_index": 2.145, "bulk_modulus_gpa": 102.112, "shear_modulus_gpa": 34.552, "electronic_dielectric_constant": 4.367, "hse06_gap_between_levels_at_gamma_ev": 2.277, "failures": [], "structure_from_the_learned_potential": {"cubic_cell_side_angstrom": 10.989, "positions_angstrom": {"Hf": [[5.347, 2.575, 6.816], [5.439, 5.795, 4.12], [10.202, 1.377, 10.954], [9.756, 5.618, 0.539], [3.349, 10.142, 9.091]], "In": [[1.536, 6.792, 9.052], [7.93, 3.42, 4.834], [8.679, 3.539, 8.306], [1.63, 6.034, 2.981], [0.301, 8.126, 5.992], [4.896, 0.961, 3.977], [1.817, 2.737, 8.262], [2.906, 5.57, 6.113], [2.568, 10.929, 6.061], [5.702, 9.656, 6.29], [10.876, 4.553, 6.148], [7.999, 0.615, 3.068], [5.232, 5.643, 8.129], [1.196, 8.649, 0.775], [9.036, 6.718, 8.536], [0.395, 10.712, 3.137], [4.11, 6.773, 0.784], [2.649, 1.066, 0.853], [1.529, 4.001, 0.121], [10.228, 1.437, 5.973], [2.203, 2.695, 4.419], [6.23, 0.494, 0.34], [7.888, 0.459, 8.135], [8.871, 9.494, 0.295], [9.681, 7.928, 3.233], [5.022, 3.369, 10.003], [6.102, 8.929, 3.296], [6.505, 8.528, 9.159]], "O": [[0.502, 8.82, 4.073], [10.784, 2.822, 7.53], [8.398, 7.702, 10.327], [5.919, 10.95, 2.361], [1.091, 1.95, 10.329], [4.184, 10.175, 4.924], [2.557, 7.645, 1.905], [7.913, 5.476, 1.259], [6.11, 2.384, 4.89], [5.961, 7.724, 5.11], [9.162, 7.936, 5.312], [9.799, 10.756, 7.175], [2.173, 8.75, 9.883], [9.217, 5.013, 9.674], [2.785, 5.161, 1.309], [10.411, 9.227, 1.687], [4.19, 0.126, 10.596], [9.087, 5.272, 6.927], [3.271, 6.589, 7.841], [3.418, 1.904, 2.812], [7.488, 9.454, 7.357], [1.582, 9.406, 7.084], [0.941, 6.226, 5.436], [3.381, 2.881, 0.26], [3.71, 1.788, 5.679], [10.059, 3.23, 4.752], [4.892, 5.452, 10.196], [10.544, 6.231, 2.432], [5.567, 8.078, 10.965], [1.88, 3.755, 6.23], [1.119, 0.915, 4.894], [9.564, 0.107, 4.327], [4.984, 4.879, 6.132], [8.805, 1.838, 9.54], [6.951, 6.842, 7.893], [1.223, 3.917, 3.118], [7.248, 10.342, 9.936], [5.841, 0.782, 7.472], [10.909, 1.374, 1.903], [7.889, 8.529, 2.183], [10.494, 10.513, 10.167], [8.447, 0.452, 1.034], [3.391, 5.779, 4.131], [2.436, 0.633, 8.108], [3.91, 3.113, 8.233], [0.33, 6.823, 10.82], [4.713, 9.175, 8.104], [5.444, 7.099, 2.493], [10.805, 7.725, 8.065], [5.509, 4.351, 2.742], [6.448, 3.718, 8.286], [7.375, 5.367, 4.603], [6.26, 2.537, 0.404], [10.478, 3.77, 0.772], [1.956, 10.41, 1.718], [8.253, 2.7, 2.853], [7.0, 10.368, 4.638], [1.455, 4.678, 9.169], [8.215, 2.207, 6.661]], "Zn": [[7.073, 3.781, 1.698], [0.106, 9.889, 8.409], [3.932, 3.683, 1.995], [10.419, 3.098, 2.753], [7.662, 6.768, 5.927], [8.668, 9.809, 5.706], [6.976, 7.109, 0.983]]}}, "structure_relaxed_by_dft": {"cubic_cell_side_angstrom": 10.939, "positions_angstrom": {"Hf": [[5.348, 2.56, 6.778], [5.42, 5.749, 4.09], [10.135, 1.385, 10.932], [9.672, 5.609, 0.532], [3.311, 10.063, 9.009]], "In": [[1.543, 6.746, 9.032], [7.911, 3.428, 4.801], [8.64, 3.512, 8.271], [1.611, 6.027, 2.971], [0.344, 8.112, 5.993], [4.864, 0.981, 3.933], [1.813, 2.728, 8.233], [2.912, 5.529, 6.085], [2.572, 10.901, 6.037], [5.68, 9.6, 6.25], [10.832, 4.551, 6.139], [7.957, 0.604, 3.064], [5.223, 5.612, 8.089], [1.172, 8.624, 0.783], [9.004, 6.698, 8.485], [0.41, 10.665, 3.14], [4.046, 6.819, 0.752], [2.634, 1.068, 0.829], [1.477, 3.986, 0.148], [10.187, 1.432, 5.95], [2.185, 2.713, 4.372], [6.176, 0.461, 0.31], [7.862, 0.435, 8.092], [8.831, 9.442, 0.316], [9.618, 7.885, 3.252], [4.996, 3.379, 9.965], [6.008, 8.901, 3.268], [6.478, 8.475, 9.126]], "O": [[0.525, 8.783, 4.083], [10.721, 2.818, 7.504], [8.379, 7.631, 10.314], [5.863, 10.901, 2.332], [1.07, 1.938, 10.283], [4.16, 10.123, 4.874], [2.531, 7.656, 1.955], [7.838, 5.442, 1.245], [6.105, 2.372, 4.855], [5.908, 7.678, 5.083], [9.148, 7.887, 5.323], [9.789, 10.694, 7.15], [2.246, 8.631, 9.892], [9.189, 4.991, 9.612], [2.752, 5.197, 1.248], [10.349, 9.185, 1.726], [4.157, 0.11, 10.511], [9.026, 5.252, 6.878], [3.267, 6.541, 7.812], [3.389, 1.915, 2.777], [7.473, 9.387, 7.322], [1.659, 9.356, 7.123], [0.956, 6.21, 5.402], [3.353, 2.888, 0.235], [3.701, 1.801, 5.643], [10.038, 3.228, 4.733], [4.904, 5.469, 10.164], [10.461, 6.183, 2.436], [5.531, 8.115, 0.0], [1.869, 3.733, 6.2], [1.12, 0.926, 4.878], [9.528, 0.102, 4.318], [5.005, 4.844, 6.088], [8.761, 1.805, 9.492], [6.929, 6.81, 7.859], [1.223, 3.898, 3.015], [7.243, 10.276, 9.886], [5.808, 0.744, 7.426], [10.87, 1.367, 1.91], [7.826, 8.498, 2.2], [10.491, 10.442, 10.168], [8.402, 0.455, 1.036], [3.372, 5.633, 4.09], [2.433, 0.663, 8.073], [3.904, 3.143, 8.177], [0.316, 6.8, 10.786], [4.701, 9.101, 8.054], [5.375, 7.059, 2.472], [10.775, 7.7, 8.037], [5.487, 4.294, 2.725], [6.433, 3.694, 8.251], [7.377, 5.373, 4.528], [6.244, 2.502, 0.371], [10.359, 3.728, 0.738], [1.959, 10.367, 1.715], [8.23, 2.682, 2.834], [6.964, 10.318, 4.613], [1.427, 4.655, 9.127], [8.161, 2.178, 6.622]], "Zn": [[7.035, 3.733, 1.673], [0.104, 9.841, 8.401], [3.873, 3.72, 1.974], [10.347, 3.104, 2.732], [7.626, 6.74, 5.899], [8.639, 9.759, 5.673], [6.908, 7.076, 0.997]]}}, "run_times": ["r²SCAN response to a field in our DFT code, 4 runs (99 to 102 atoms): 33 to 39 s each on one H100."]}